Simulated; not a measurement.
{"formula": "CsSO2F", "space_group": "Pnma", "property": "band gap", "method": {"name": "HSE06, without phonons or spin–orbit coupling, but for the values that name the coupling", "program": "dft"}, "notes": ["HSE06's band edges were sought on its k-mesh, at points where the ground state's bands lie at or near their edges, and where its own levels pointed to a narrower gap. So a place that symmetry doesn't fix is usually taken from those bands, and is only rough.", "Coordinates of k are in the reciprocal axes of the conventional cell."], "structure": {"cell": {"a": 7.868, "b": 6.734, "c": 7.96}, "sites": [["Cs", "4c", 0.1414, 0.25, 0.1112], ["S", "4c", 0.0648, 0.25, 0.6323], ["O", "8d", 0.0965, 0.0695, 0.7315], ["F", "4c", 0.2496, 0.25, 0.5076]], "relaxed_in": "r²SCAN", "starting_structure": "a calculated one from the Materials Project"}, "values": {"band_gap_eV": 6.18, "gap_type": "indirect, but nearly direct", "valence_top_at": "Γ", "conduction_bottom_at": "near k = (0, 0.25, 0)", "least_direct_gap_eV": 6.2, "least_direct_gap_at": "Γ", "band_gap_with_spin_orbit_eV": 6.18}, "ground_state": {"method": "r²SCAN", "program": "dft", "energy_above_hull_meV_per_atom": 53, "band_gap_eV": 4.98, "magnetic_order": "none"}, "notes_on_the_results": {"notes": ["At their nearest, the two edges' k-points lie 0.23 Å⁻¹ apart.", "Spin–orbit coupling doesn't change the gap in r²SCAN on this structure, and so is taken not to change HSE06's."], "on_the_method": {"known_error": "In our tests on 19 crystals other than halides to which it gave over 6 eV, HSE06 missed the measured gap, mostly an edge of absorption, by 0.65 eV on average, and was usually too narrow."}}, "run_times": {"this_property": ["HSE06 single point with band energies (20 atoms, 3×3×3 k-mesh, bands at 8 k-points): 35 s on 16 vCPUs (AMD EPYC).", "r²SCAN+SOC single point with band energies (20 atoms, 24 k-points, with a search for the band edges over many further k-points): 22 s on 16 vCPUs (AMD EPYC).", "Together these used 15 vCPU-minutes.", "Of these, the runs added for a study of the band edges with spin–orbit coupling (methods run: r²SCAN+SOC) used 5.9 vCPU-minutes.", "A calculation may also rest on runs that weren't added for it."]}}